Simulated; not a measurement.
{"material": "amorphous GeO₂", "defect": "La in place of Ge", "method": "These results are calculated by density functional theory, in the hybrid HSE06 unless a key names another functional. The film is modelled by 6 periodic cells, with no surface, which were chosen from 11 for a low energy and a wide gap. First the learned potential PET-MAD-S 1.6 quenched them from the melt at about 60 K/ps, with springs to keep hot anions from pairing. r²SCAN then aged each by keeping whichever of over 100 local disturbances lowered it, and r²SCAN+rVV10 relaxed it to zero stress. Plain r²SCAN then relaxed its atoms once more. Each site is a random Ge atom of a cell. The film only relaxes about the defect, and isn't melted or annealed with it, so an impurity that was there during growth may be bonded otherwise. Our plane-wave PAW DFT code relaxed each charge at fixed volume and spin, first in r²SCAN (500 eV) from distorted starts and from the neighbouring charges' structures, and then in HSE06 (450 eV) from the best of those, at the k-point (¼, ¼, ¼), with Γ too for the band edges. Spin–orbit coupling and zero-point motion are left out. Charged cells have Kumagai and Oba's correction, and vertical levels that of Gake et al., both in our own code, with the film's dielectric constants from perturbation theory in r²SCAN, at Γ in one to three of its cells.", "known_error": "In our tests, mostly on vacancies, H and main-group guests in oxides and nitrides, a site's thermodynamic level in HSE06 moved by 0.05 eV in VASP at the same structures (root mean square), by 0.2 in a cell four times as large, and by 0.2 with 60% more starts, which moved a mean of six sites by 0.1. Most hardly moved, and a few by 1 eV or more. Those starts moved HSE06's vertical levels by 0.4 eV, and formation energies in both HSE06 and r²SCAN by 0.2, apart from two sites in Si₃N₄. Where we compared them, HSE06's gaps of such cells lay from about 1.5 eV under measured ones (SiO₂ and AlN) to about 1 over (Nb₂O₅), so whether a level near an edge is in a real film's gap isn't settled.", "check_against_measurements": "In HSE06, eleven vertical levels in amorphous oxides were 0.9 eV from measured absorption, photoemission and detrapping energies (root mean square), which misses our bar of 0.6, though an absorption also has the attraction that these leave out. The error in a change was 1.2 eV, against 2.1 for predicting none. HSE06's thermodynamic levels in two silicate glasses failed against redox potentials in melts: under 80% of pairs were in order, and changes were worse than predicting none. A melt compensates each charge and these cells don't, and the errors follow the defect's charge, by about 1 eV for each unit.", "definitions": "A level is the Fermi level at which two relaxed charges are equal in energy, whatever barrier lies between them. A vertical level keeps the atoms of its first charge, and has no attraction between electron and hole. Each method's edges are its own highest filled and lowest empty levels of the same cell with nothing added. They can be tail states, and they and the film's own traps can lie on the miscoordinated atoms that a fast quench leaves. U is the level at which a charge gains an electron less that at which it loses one. It is given only at sites where every carrier is on or beside the defect, and the spin on the La changes in both steps with no bond between anions made or broken, so its mean needn't be the difference of the mean levels. A carrier counts as spread if under about half of it lies in a sphere of 15 atoms' volume. So small a cell can't hold a shallow, hydrogen-like state. A state with no unpaired electron is spin-restricted. Each method has its own state of each charge, which is the lowest that it found, except that one with a spread carrier has to be 0.7 eV lower to count, and one with a carrier trapped elsewhere 0.5 eV. Charges that weren't tried can be lower, as the film itself can trap further carriers. A bond is any contact within 0.45 Å of the covalent radii's sum that no third atom bridges at over 80°. Formation energies have the Fermi level at the method's own valence edge, and exchange atoms with double hcp La and Ge. They leave out what the glass itself gained, where undoing the defect shows a gain. If the La held all the change, its formal valence would be the charge plus 4. An atom's spin or share is that in its Voronoi cell.", "charges_tried": ["0", "−1"], "site": "2 of 6", "place_angstrom": [10.37, 5.74, 1.64], "bonds_of_the_Ge_that_was_there_in_r2scan": "O at 1.75, O at 1.75, O at 1.76, O at 1.76 Å", "the_host_cells_atoms_by_number_of_bonds_in_r2scan": {"Ge": {"4": 36}, "O": {"2": 72}}, "structure_before_relaxing_made_from_the_r2scan_host": {"lattice_angstrom": [[11.994, -0.055, -0.457], [-0.064, 13.009, -0.021], [-0.457, 0.013, 11.754]], "positions_angstrom": {"Ge1": [7.3, 2.34, 7.74], "Ge2": [1.09, 11.44, 0.11], "Ge3": [5.47, 3.15, 1.85], "Ge4": [3.83, 7.28, 7.82], "Ge5": [9.53, 8.63, 2.75], "Ge6": [8.11, 8.25, 7.25], "Ge7": [3.83, 7.45, 4.79], "Ge8": [6.72, 4.62, 4.1], "Ge9": [0.98, 6.2, 7.11], "Ge10": [3.81, 0.71, 3.23], "Ge11": [1.48, 1.6, 10.77], "Ge12": [1.47, 12.85, 5.11], "Ge13": [7.43, 9.04, 10.18], "Ge14": [3.12, 9.73, 11.31], "Ge15": [3.67, 4.79, 3.41], "Ge16": [11.74, 3.31, 0.39], "Ge17": [9.01, 2.86, 5.45], "Ge18": [10.55, 12.72, -0.31], "Ge19": [7.4, 6.18, 11.47], "Ge20": [8.37, 11.04, 0.94], "Ge21": [4.8, 7.33, 10.65], "Ge22": [1.98, 1.33, 7.74], "Ge23": [4.63, 1.23, 11.28], "Ge24": [10.98, 8.35, 5.73], "Ge25": [3.99, 10.48, 8.29], "Ge26": [5.05, 0.28, 8.36], "Ge27": [9.55, 2.2, 9.81], "Ge28": [11.16, 3.31, 3.51], "Ge29": [7.72, 5.34, 8.5], "Ge30": [1.89, 3.65, 5.6], "Ge31": [5.19, 11.58, 1.57], "Ge32": [1.78, 9.92, 6.02], "Ge33": [0.87, 13.34, 2.28], "Ge34": [10.55, 4.41, 7.74], "Ge35": [6.94, 7.78, 4.35], "O36": [7.86, 2.24, 9.4], "O37": [2.5, 1.13, 2.12], "O38": [5.7, 6.48, 11.89], "O39": [-1.41, 2.97, 9.07], "O40": [10.24, 8.97, 4.3], "O41": [6.8, 4.12, 2.42], "O42": [7.4, 3.29, 4.96], "O43": [4.49, 12.12, 3.08], "O44": [7.03, 4.07, 7.52], "O45": [4.67, 12.85, 0.51], "O46": [6.0, 2.44, 0.37], "O47": [1.86, 9.96, -0.32], "O48": [9.89, 4.22, 6.12], "O49": [8.22, 7.65, 10.91], "O50": [9.85, 2.27, 4.05], "O51": [0.22, 9.52, 6.7], "O52": [3.33, 0.41, 8.34], "O53": [7.82, 8.27, 2.91], "O54": [1.02, 1.81, 9.09], "O55": [7.39, 8.74, 5.74], "O56": [11.37, 11.22, -0.68], "O57": [2.59, 8.61, 5.21], "O58": [0.21, 3.27, 5.37], "O59": [2.58, 3.56, 4.01], "O60": [3.15, 2.06, 10.89], "O61": [9.46, 5.46, 8.6], "O62": [4.46, 10.11, 1.01], "O63": [5.26, 8.08, 3.99], "O64": [5.27, 11.62, 7.91], "O65": [11.98, 2.78, 2.06], "O66": [4.09, 4.27, 1.8], "O67": [0.99, 0.32, 6.7], "O68": [3.06, 6.42, 3.59], "O69": [5.6, 0.65, 9.97], "O70": [11.61, 5.08, 0.57], "O71": [0.65, 2.89, 11.63], "O72": [2.58, 10.77, 7.31], "O73": [4.51, 8.89, 7.85], "O74": [4.41, 6.71, 6.28], "O75": [2.59, 2.71, 6.87], "O76": [0.31, 13.44, 3.92], "O77": [5.04, 4.74, 4.51], "O78": [6.9, 11.31, 1.81], "O79": [9.74, 2.93, 11.39], "O80": [2.06, 7.32, 7.94], "O81": [3.62, 10.73, 9.97], "O82": [7.93, 9.41, 8.55], "O83": [9.83, 8.08, 7.01], "O84": [5.72, 8.79, 10.31], "O85": [9.55, 10.11, 1.82], "O86": [4.5, 6.4, 9.18], "O87": [2.08, 5.3, 6.12], "O88": [3.26, 7.99, 11.12], "O89": [7.21, 6.86, 7.81], "O90": [7.19, 5.08, 10.13], "O91": [11.65, 13.74, 0.64], "O92": [10.46, 4.89, 3.18], "O93": [1.53, 11.14, 4.8], "O94": [1.25, 11.67, 1.85], "O95": [-2.0, 0.58, 10.39], "O96": [11.81, 6.82, 5.54], "O97": [8.61, 1.74, 6.73], "O98": [5.07, 1.9, 3.04], "O99": [8.75, 5.49, 1.02], "O100": [12.15, 5.08, 7.77], "O101": [1.73, 12.87, -0.7], "O102": [9.11, 12.6, 0.67], "O103": [3.1, 0.61, 4.83], "O104": [7.48, 6.12, 4.56], "O105": [7.74, 10.5, 11.05], "O106": [5.89, 1.41, 7.34], "O107": [10.54, 7.45, 1.95], "La108": [10.37, 5.74, 1.64]}}, "gap_in_hse06_ev": 5.3, "gap_in_r2scan_ev": 4.03, "levels": [{"charges": "0/−1", "above_valence_edge_in_hse06_ev": 2.17, "below_conduction_edge_in_hse06_ev": 3.13, "above_valence_edge_in_r2scan_ev": 1.33, "notes_on_hse06": ["Here the spin changes on the atoms beside the La, and hardly on the La itself."]}], "vertical_levels": [{"from_charge": "0", "to_charge": "−1", "above_valence_edge_in_hse06_ev": 4.33, "below_conduction_edge_in_hse06_ev": 0.97}, {"from_charge": "−1", "to_charge": "0", "above_valence_edge_in_hse06_ev": 0.61, "below_conduction_edge_in_hse06_ev": 4.69}], "states_in_hse06": [{"charge": "0", "unpaired_electrons": 1, "carriers": "on or beside the defect", "lowest_of_the_charges_tried_at_fermi_levels": "below 2.17 eV", "formation_energy_in_r2scan_ev": -2.49, "bonds_of_the_added_La": "O at 2.17, O at 2.23, O at 2.37, O at 2.39, O at 2.81 Å", "atoms_with_most_spin": [{"atom": "O70", "spin": 0.55, "from_the_added_atom_angstrom": 2.4, "bonds": "Ge at 1.76, La at 2.39 Å"}, {"atom": "O92", "spin": 0.46, "from_the_added_atom_angstrom": 2.4, "bonds": "Ge at 1.74, La at 2.37 Å"}], "other_minima": [{"uncorrected_energy_over_this_in_hse06_ev": 0.15, "unpaired_electrons": 1}, {"uncorrected_energy_over_this_in_hse06_ev": 0.6, "unpaired_electrons": 1}], "unpaired_electrons_tried_in_either_method": [1], "starts": {"HSE06": 4, "r²SCAN": 11}, "largest_force_ev_per_angstrom": 0.015, "relaxed_positions_of_atoms_that_moved_over_0.15_angstrom": {"Ge1": [7.4, 2.32, 7.38], "Ge5": [9.41, 9.47, 3.27], "Ge6": [8.03, 8.22, 7.51], "Ge7": [3.72, 7.71, 4.89], "Ge8": [6.77, 5.12, 3.92], "Ge9": [0.87, 6.43, 7.18], "Ge10": [3.66, 0.71, 3.12], "Ge11": [1.63, 1.35, 10.69], "Ge12": [1.32, 12.84, 5.01], "Ge13": [7.42, 8.77, 10.48], "Ge14": [3.15, 9.61, 11.4], "Ge15": [3.78, 4.96, 3.54], "Ge16": [11.84, 3.06, 0.18], "Ge17": [9.18, 3.53, 5.18], "Ge18": [10.6, 12.56, -0.67], "Ge19": [7.25, 5.75, 11.49], "Ge20": [8.42, 11.19, 1.01], "Ge21": [4.73, 7.16, 10.74], "Ge23": [4.76, 1.34, 11.2], "Ge24": [10.91, 8.69, 6.07], "Ge26": [5.21, 0.31, 8.3], "Ge27": [9.82, 2.08, 9.47], "Ge28": [11.44, 3.44, 3.21], "Ge29": [7.58, 5.15, 8.49], "Ge31": [5.21, 11.69, 1.43], "Ge32": [1.69, 10.02, 6.17], "Ge33": [0.66, 13.42, 2.21], "Ge35": [6.71, 8.36, 4.41], "O36": [8.18, 2.1, 8.91], "O37": [2.34, 1.13, 2.04], "O38": [5.59, 6.19, 11.9], "O39": [-1.11, 2.93, 8.81], "O40": [10.12, 9.65, 4.86], "O41": [6.89, 3.97, 2.6], "O42": [8.04, 4.83, 5.04], "O43": [4.35, 12.16, 2.86], "O44": [6.84, 3.98, 7.44], "O45": [4.77, 12.85, 0.22], "O47": [1.92, 9.82, 0.02], "O48": [10.42, 4.39, 6.05], "O49": [8.16, 7.22, 10.9], "O50": [9.79, 3.03, 3.64], "O51": [0.25, 9.71, 7.11], "O52": [3.51, 0.48, 8.07], "O53": [7.65, 9.42, 3.42], "O54": [1.11, 1.47, 9.05], "O55": [7.27, 8.69, 6.03], "O56": [11.48, 11.06, -0.83], "O57": [2.3, 8.6, 5.36], "O58": [0.32, 3.05, 5.1], "O59": [2.67, 3.77, 4.11], "O60": [3.24, 2.01, 10.73], "O61": [9.33, 5.17, 8.63], "O62": [4.66, 10.12, 0.93], "O63": [5.01, 8.76, 4.37], "O64": [5.37, 11.58, 8.21], "O65": [11.94, 2.45, 1.85], "O66": [4.21, 4.41, 1.93], "O68": [3.25, 6.62, 3.59], "O69": [5.73, 0.99, 9.82], "O70": [12.03, 4.79, 0.43], "O71": [0.76, 2.61, 11.49], "O72": [2.8, 10.87, 7.2], "O74": [4.26, 6.77, 6.28], "O75": [2.49, 2.83, 6.92], "O76": [0.13, 13.39, 3.86], "O77": [5.19, 4.81, 4.58], "O78": [6.92, 11.73, 1.67], "O79": [9.9, 2.85, 11.04], "O81": [3.4, 10.54, 9.96], "O82": [7.87, 9.3, 8.88], "O83": [9.77, 8.19, 7.3], "O84": [5.69, 8.62, 10.53], "O85": [9.57, 10.92, 2.29], "O87": [1.75, 5.4, 6.11], "O88": [3.24, 7.87, 11.29], "O89": [7.19, 6.75, 7.95], "O90": [7.0, 4.77, 10.07], "O91": [11.53, 13.59, 0.41], "O92": [11.57, 5.07, 2.61], "O93": [1.33, 11.11, 4.87], "O94": [1.08, 11.71, 1.9], "O95": [-1.74, 0.46, 10.04], "O96": [11.71, 7.18, 5.68], "O97": [8.51, 2.17, 6.04], "O99": [8.77, 5.28, 0.96], "O100": [12.07, 5.48, 8.0], "O101": [1.9, 12.67, -0.65], "O102": [8.99, 12.45, -0.06], "O103": [2.95, 0.57, 4.71], "O104": [6.92, 6.82, 3.61], "O105": [7.95, 9.77, 11.77], "O106": [6.17, 1.13, 7.1], "O107": [10.11, 8.12, 2.51], "La108": [10.58, 6.58, 1.06]}}, {"charge": "−1", "unpaired_electrons": 0, "lowest_of_the_charges_tried_at_fermi_levels": "above 2.17 eV", "formation_energy_in_r2scan_ev": -1.16, "correction_included_in_hse06_ev": 0.09, "bonds_of_the_added_La": "O at 2.24, O at 2.24, O at 2.27, O at 2.28 Å", "unpaired_electrons_tried_in_either_method": [0], "starts": {"HSE06": 1, "r²SCAN": 9}, "largest_force_ev_per_angstrom": 0.04, "relaxed_positions_of_atoms_that_moved_over_0.15_angstrom": {"Ge1": [7.39, 2.33, 7.48], "Ge3": [5.54, 3.13, 2.0], "Ge5": [9.5, 9.51, 3.25], "Ge6": [8.08, 8.26, 7.53], "Ge7": [3.79, 7.7, 4.89], "Ge8": [6.9, 5.05, 3.95], "Ge9": [0.87, 6.39, 7.17], "Ge10": [3.68, 0.71, 3.14], "Ge11": [1.61, 1.37, 10.66], "Ge12": [1.33, 12.85, 5.01], "Ge13": [7.41, 8.8, 10.49], "Ge15": [3.89, 4.95, 3.57], "Ge16": [11.86, 3.24, 0.16], "Ge17": [9.26, 3.35, 5.24], "Ge18": [10.58, 12.55, -0.61], "Ge19": [7.32, 5.83, 11.51], "Ge20": [8.38, 11.21, 1.04], "Ge21": [4.75, 7.18, 10.73], "Ge22": [2.09, 1.29, 7.63], "Ge24": [10.94, 8.69, 6.08], "Ge26": [5.21, 0.28, 8.35], "Ge27": [9.76, 2.08, 9.61], "Ge28": [11.46, 3.34, 3.32], "Ge29": [7.61, 5.2, 8.51], "Ge32": [1.74, 10.02, 6.14], "Ge33": [0.68, 13.5, 2.2], "Ge34": [10.7, 4.45, 7.81], "Ge35": [6.83, 8.32, 4.42], "O36": [8.13, 2.12, 9.03], "O38": [5.63, 6.24, 11.89], "O39": [-1.14, 2.94, 8.99], "O40": [10.13, 9.65, 4.88], "O41": [6.98, 3.88, 2.65], "O42": [8.16, 4.68, 5.06], "O43": [4.33, 12.13, 2.92], "O44": [6.85, 4.0, 7.48], "O45": [4.67, 12.87, 0.31], "O47": [1.94, 9.85, 0.03], "O48": [10.53, 4.18, 6.11], "O49": [8.16, 7.27, 10.83], "O50": [9.88, 2.68, 3.78], "O51": [0.31, 9.7, 7.09], "O52": [3.5, 0.43, 8.14], "O53": [7.74, 9.36, 3.38], "O54": [1.12, 1.56, 9.01], "O55": [7.34, 8.72, 6.04], "O56": [11.48, 11.07, -0.78], "O57": [2.39, 8.63, 5.31], "O58": [0.47, 2.86, 5.11], "O59": [2.79, 3.76, 4.14], "O60": [3.23, 2.02, 10.73], "O61": [9.35, 5.24, 8.54], "O62": [4.68, 10.12, 0.92], "O63": [5.12, 8.69, 4.34], "O64": [5.39, 11.56, 8.21], "O65": [12.02, 2.55, 1.83], "O66": [4.32, 4.4, 1.96], "O68": [3.33, 6.6, 3.6], "O69": [5.72, 0.89, 9.9], "O70": [12.02, 4.92, 0.14], "O71": [0.69, 2.5, 11.55], "O72": [2.84, 10.87, 7.16], "O76": [0.15, 13.4, 3.86], "O77": [5.3, 4.83, 4.6], "O78": [6.89, 11.78, 1.71], "O79": [9.85, 2.8, 11.19], "O81": [3.4, 10.54, 9.94], "O82": [7.87, 9.35, 8.89], "O83": [9.81, 8.24, 7.34], "O84": [5.68, 8.65, 10.47], "O85": [9.54, 11.01, 2.32], "O87": [1.77, 5.36, 6.11], "O88": [3.25, 7.88, 11.28], "O90": [7.08, 4.81, 10.11], "O91": [11.41, 13.54, 0.55], "O92": [11.37, 5.02, 3.11], "O93": [1.34, 11.12, 4.86], "O94": [1.19, 11.81, 1.89], "O95": [-1.77, 0.46, 10.11], "O96": [11.71, 7.16, 5.7], "O97": [8.51, 2.09, 6.17], "O100": [12.11, 5.43, 8.0], "O101": [1.86, 12.67, -0.74], "O102": [8.93, 12.41, -0.1], "O103": [2.97, 0.58, 4.74], "O104": [7.12, 6.75, 3.68], "O105": [7.83, 9.77, 11.85], "O106": [6.13, 1.17, 7.18], "O107": [10.34, 8.28, 2.45], "La108": [10.77, 6.35, 1.41]}}]}